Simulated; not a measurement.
{"material": "amorphous Hf₄₃Y₃₆Al₂₁ oxynitride with 43% N", "family": "amorphous high-κ oxides", "design": {"base": "Hf", "second": "Y", "second_percent": 36, "third": "Al", "third_percent": 21, "fourth": null, "fourth_percent": 0, "nitrogen": 43}, "nominal_atomic_percent": {"Al": 8.71, "Hf": 17.83, "N": 25.17, "O": 33.36, "Y": 14.93}, "method": "One cell of this glass, which learned potentials quenched from the melt and DFT then relaxed. One cell's values scatter about the glass's. Springs kept the hot anions from pairing. So fast a quench leaves more disorder than a real glass has, and the composition may really crystallise or unmix. VASP then calculated the cells in r²SCAN+rVV10 at one k-point, without spin. A cell counts as relaxed if no force is over 0.15 eV/Å. A learned potential proposes how the ions follow a strain or a field, and directions in which it slides are pinned. That can leave one cell's modulus a fifth too high. The moduli are Voigt's averages, an upper bound. Neighbours are counted within 1.32 times the cation's usual distance to its three nearest anions, and their means are over the cations. The mean bond length averages each kind of bond's median. The formation energy is from the elements' crystals and molecules, whose runs had their own cutoff and k-meshes, with no correction. The electrons' responses are plain r²SCAN's. The spectrum is of independent electrons on a finer mesh, with the empty bands raised by HSE06's shift. Tauc's line is fitted where α is 30,000 to 200,000 per cm, and no gap is given where it ends well below the cells' lowest transitions. The index is at 633 nm, from ε∞ in a finite field, with that spectrum's dispersion.", "check_against_measurements": {"summary": "Against measurements on dense films and bulk glasses of oxides and oxynitrides, this method's mean error, and its root-mean-square error in a change, were: density 1% low and 5% (45 cases); Young's modulus 18% low and 21% (29 cases); index 1% high and 3% (34 cases); dielectric constant κ 3% low and 37% (76 cases); Tauc gap 13% low and 23% (31 cases, and 1 with no value). Over amorphous materials of all sorts, they were 1% high and 2% for 50 bond lengths, and 1% high and 13% for 53 coordination numbers. No formation energy or thermal conductivity was compared.", "properties": {"density": {"bar": "met", "least_change_taken_as_resolved": "12%"}, "Young's modulus": {"bar": "missed, with an error in a change of 21% (23% among films), against a bar of 11% and 64% for predicting no change", "least_change_taken_as_resolved": "26%"}, "refractive index": {"bar": "missed, with an error in a change of 4.1% among films, against a bar of 3.5% and 19% for predicting no change", "least_change_taken_as_resolved": "7%"}, "dielectric constant κ": {"bar": "missed, with an error in a change of 37% (45% among films), against a bar of 15% and 90% for predicting no change", "least_change_taken_as_resolved": "57%"}, "Tauc gap": {"bar": "missed, with an error in a change of 23%, against a bar of 9% and 39% for predicting no change", "least_change_taken_as_resolved": "26%"}, "mean bond length": {"bar": "missed, with an error in a change of 2.7% among films, against a bar of 2% and 22% for predicting no change", "least_change_taken_as_resolved": "4%"}, "mean coordination number": {"bar": "missed, with an error in a change of 13% (15% among films), against a bar of 10% and 69% for predicting no change", "least_change_taken_as_resolved": "17%"}}}, "atoms_in_the_cell": {"Al": 9, "Hf": 18, "N": 25, "O": 33, "Y": 14}, "density_g_per_cm3": 7.165, "youngs_modulus_gpa": 133.178, "mean_coordination": 5.463, "mean_bond_length_angstrom": 2.152, "formation_energy_ev_per_atom": -2.769, "static_dielectric_constant": 23.129, "refractive_index": 2.278, "tauc_gap_ev": 3.502, "bulk_modulus_gpa": 123.097, "shear_modulus_gpa": 50.458, "electronic_dielectric_constant": 4.925, "hse06_gap_between_levels_at_gamma_ev": 3.722, "failures": [], "structure_from_the_learned_potential": {"cubic_cell_side_angstrom": 10.911, "positions_angstrom": {"Al": [[5.529, 5.592, 2.27], [1.589, 3.737, 8.762], [2.33, 10.701, 2.71], [7.048, 3.699, 0.098], [9.735, 7.201, 5.411], [7.053, 2.316, 8.188], [4.93, 4.151, 8.403], [3.739, 1.573, 8.078], [8.232, 4.735, 9.003]], "Hf": [[5.19, 2.557, 5.475], [6.572, 9.234, 5.84], [8.993, 1.759, 5.785], [4.594, 7.436, 8.017], [1.296, 0.221, 8.007], [5.17, 8.609, 3.054], [7.915, 0.228, 0.33], [2.142, 1.513, 10.853], [6.994, 8.013, 10.844], [8.109, 7.423, 8.127], [5.228, 0.826, 1.68], [7.319, 2.65, 2.907], [9.847, 2.345, 9.305], [9.092, 10.227, 7.857], [1.77, 2.496, 5.492], [10.358, 4.452, 6.791], [3.565, 5.66, 4.917], [8.417, 9.967, 3.186]], "N": [[8.639, 9.213, 1.236], [1.413, 10.859, 1.03], [7.214, 2.862, 4.944], [1.724, 9.519, 3.931], [6.556, 3.806, 9.217], [7.74, 10.822, 6.402], [8.91, 5.804, 4.523], [0.965, 1.985, 9.23], [7.203, 8.552, 3.991], [7.84, 9.237, 9.257], [7.853, 6.39, 9.977], [2.651, 1.108, 6.652], [8.695, 2.88, 7.508], [3.729, 7.455, 3.834], [10.51, 4.27, 8.817], [10.592, 3.065, 5.215], [10.465, 0.65, 6.957], [4.042, 10.121, 2.064], [6.475, 7.316, 6.929], [5.476, 1.664, 7.463], [3.26, 0.309, 9.4], [9.471, 8.438, 6.84], [7.3, 0.532, 2.462], [3.406, 3.489, 4.834], [6.126, 7.244, 1.7]], "O": [[4.014, 5.079, 1.566], [1.766, 4.964, 10.069], [0.165, 6.325, 6.231], [9.729, 0.423, 4.01], [5.933, 10.546, 0.081], [6.817, 4.435, 1.741], [10.408, 6.242, 1.94], [5.087, 9.949, 4.692], [5.194, 4.349, 6.617], [5.21, 8.318, 9.858], [5.178, 2.176, 3.251], [4.522, 5.719, 9.046], [8.792, 3.784, 10.552], [6.779, 2.084, 0.689], [1.852, 1.427, 3.512], [0.019, 9.888, 9.117], [10.047, 8.299, 3.987], [2.796, 7.882, 9.131], [10.675, 7.293, 9.821], [7.869, 1.026, 9.204], [5.486, 5.359, 4.048], [1.488, 9.373, 6.869], [8.564, 5.532, 7.404], [1.96, 7.883, 0.864], [1.807, 5.388, 3.775], [3.278, 6.924, 6.522], [1.183, 3.0, 1.304], [3.833, 2.055, 0.912], [1.492, 3.962, 6.992], [4.84, 9.374, 7.232], [9.72, 1.102, 0.213], [3.436, 3.209, 8.77], [9.247, 3.074, 2.562]], "Y": [[10.607, 5.397, 10.788], [10.815, 9.078, 0.177], [3.373, 9.444, 10.783], [5.877, 10.516, 8.762], [8.4, 6.969, 2.677], [1.539, 7.504, 2.965], [3.064, 3.331, 2.56], [3.248, 6.22, 10.755], [10.535, 4.602, 3.515], [3.241, 9.15, 5.542], [0.894, 7.611, 7.996], [7.052, 5.271, 5.673], [10.765, 1.505, 2.205], [0.046, 9.946, 5.228]]}}, "structure_relaxed_by_dft": {"cubic_cell_side_angstrom": 10.894, "positions_angstrom": {"Al": [[5.509, 5.581, 2.262], [1.585, 3.738, 8.738], [2.323, 10.687, 2.7], [7.025, 3.67, 0.083], [9.689, 7.197, 5.421], [7.058, 2.31, 8.157], [4.925, 4.156, 8.387], [3.74, 1.581, 8.049], [8.239, 4.723, 8.999]], "Hf": [[5.178, 2.523, 5.461], [6.546, 9.231, 5.839], [8.977, 1.771, 5.736], [4.589, 7.437, 8.008], [1.306, 0.214, 8.0], [5.144, 8.602, 3.064], [7.907, 0.189, 0.323], [2.152, 1.538, 10.83], [6.973, 7.995, 10.838], [8.134, 7.409, 8.136], [5.228, 0.834, 1.687], [7.304, 2.664, 2.886], [9.822, 2.326, 9.29], [9.08, 10.247, 7.859], [1.766, 2.475, 5.483], [10.336, 4.444, 6.774], [3.549, 5.632, 4.95], [8.4, 9.947, 3.219]], "N": [[8.616, 9.176, 1.271], [1.425, 10.856, 1.014], [7.205, 2.867, 4.94], [1.695, 9.506, 3.912], [6.556, 3.791, 9.183], [7.773, 10.785, 6.325], [8.87, 5.801, 4.514], [0.965, 1.998, 9.207], [7.156, 8.538, 3.984], [7.848, 9.225, 9.274], [7.854, 6.381, 9.979], [2.685, 1.084, 6.613], [8.696, 2.858, 7.486], [3.712, 7.45, 3.879], [10.48, 4.275, 8.808], [10.574, 3.072, 5.183], [10.474, 0.663, 6.953], [4.033, 10.107, 2.065], [6.476, 7.319, 6.93], [5.484, 1.65, 7.454], [3.281, 0.317, 9.38], [9.491, 8.416, 6.87], [7.307, 0.541, 2.453], [3.403, 3.462, 4.834], [6.1, 7.237, 1.707]], "O": [[3.99, 5.083, 1.563], [1.778, 4.964, 10.03], [0.157, 6.301, 6.169], [9.726, 0.438, 4.008], [5.924, 10.51, 0.103], [6.785, 4.423, 1.72], [10.411, 6.261, 1.943], [5.062, 9.967, 4.679], [5.163, 4.346, 6.598], [5.202, 8.315, 9.84], [5.172, 2.166, 3.266], [4.541, 5.721, 9.042], [8.772, 3.757, 10.538], [6.761, 2.062, 0.679], [1.844, 1.428, 3.508], [0.037, 9.883, 9.113], [9.971, 8.31, 4.008], [2.793, 7.891, 9.127], [10.677, 7.254, 9.784], [7.872, 0.994, 9.156], [5.449, 5.333, 4.034], [1.485, 9.351, 6.86], [8.543, 5.522, 7.392], [1.954, 7.865, 0.871], [1.828, 5.347, 3.755], [3.239, 6.907, 6.549], [1.182, 3.008, 1.293], [3.84, 2.057, 0.912], [1.484, 3.953, 6.97], [4.834, 9.366, 7.222], [9.693, 1.1, 0.202], [3.431, 3.212, 8.733], [9.232, 3.082, 2.554]], "Y": [[10.608, 5.365, 10.783], [10.799, 9.019, 0.168], [3.357, 9.437, 10.779], [5.822, 10.524, 8.775], [8.385, 6.963, 2.658], [1.544, 7.472, 2.967], [3.063, 3.338, 2.566], [3.256, 6.22, 10.734], [10.515, 4.61, 3.51], [3.226, 9.168, 5.542], [0.926, 7.56, 7.96], [7.013, 5.284, 5.666], [10.742, 1.502, 2.186], [0.036, 9.929, 5.228]]}}, "run_times": ["melt and quench on the learned potential PET-MAD-S 1.6 (with VASP's single points, to correct its pressure), 6 runs (99 to 101 atoms): 7,226 to 7,658 s each on 4 vCPUs (AMD EPYC).", "r²SCAN+rVV10 relaxation in VASP, 6 runs (99 to 101 atoms): 323 to 824 s each on 16 vCPUs (AMD EPYC, Intel Xeon).", "r²SCAN response to a field in VASP, 4 runs (99 to 101 atoms): 1,576 to 1,921 s each on 16 vCPUs (AMD EPYC).", "r²SCAN+rVV10 force constants in VASP, 4 runs (99 to 101 atoms): 740 to 1,082 s each on 16 vCPUs (AMD EPYC).", "r²SCAN+rVV10 elastic constants in VASP, 6 runs (99 to 101 atoms): 730 to 1,350 s each on 16 vCPUs (AMD EPYC, Intel Xeon).", "HSE06 levels in VASP, 4 runs (99 to 101 atoms): 163 to 319 s each on 16 vCPUs (AMD EPYC, Intel Xeon).", "r²SCAN optical spectrum in VASP, 4 runs (99 to 101 atoms): 925 to 1,255 s each on 16 vCPUs (AMD EPYC, Intel Xeon)."]}